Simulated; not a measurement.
{"formula": "MgNb4O10", "space_group": "P1", "property": "Bader charges", "method": {"name": "r²SCAN, with Bader's analysis of the density", "program": "our DFT code", "known_error": "In our tests on over 100 crystals, our DFT code's and VASP's mean charges of an element differed by 0.01 e in the median, and by about 0.3 e at most, in perchlorates, where our DFT code's match a calculation with all the electrons."}, "notes": ["Sites are numbered by element in the order of the structure's list, and are given only where an element's atoms differ by 0.05 e or more.", "A Bader charge is not an oxidation state: in a salt it's usually smaller, and in an alloy it also counts how the atoms share the space.", "Our own script averages the atoms' charges, and gives any maximum of the density on a bond between two like atoms of a non-metal or metalloid to those atoms."], "caution": "The crystal's structure or ground state is in some doubt; see the notes after the results.", "values": {"mean_charges_e": {"Mg": 1.75, "Nb": 2.67, "O": -1.24}, "charges_of_unlike_sites_e": {"Nb1": 2.51, "Nb2": 2.51, "Nb3": 2.83, "Nb4": 2.84, "O1": -1.22, "O2": -1.29, "O3": -1.24, "O4": -1.29, "O5": -1.12, "O6": -1.22, "O7": -1.28, "O8": -1.29, "O9": -1.25, "O10": -1.22}, "mean_basin_volumes_Å3": {"Mg": 4.6, "Nb": 9.7, "O": 13.4}}, "structure": {"cell": {"a": 5.039, "b": 5.611, "c": 6.912, "alpha": 76.69, "beta": 69.39, "gamma": 89.98}, "sites": [["Mg", "1a", 0, 0, 0], ["Nb", "1a", 0.1622, 0.4451, 0.622], ["Nb", "1a", 0.3569, 0.8457, 0.2815], ["Nb", "1a", 0.6344, 0.9206, 0.6842], ["Nb", "1a", 0.8945, 0.3805, 0.2152], ["O", "1a", 0.0092, 0.7988, 0.5482], ["O", "1a", 0.1009, 0.6856, 0.152], ["O", "1a", 0.1836, 0.1492, 0.1722], ["O", "1a", 0.3173, 0.1258, 0.7225], ["O", "1a", 0.4191, 0.6434, 0.7139], ["O", "1a", 0.5061, 0.4953, 0.3418], ["O", "1a", 0.6364, 0.0183, 0.3372], ["O", "1a", 0.6566, 0.893, 0.9549], ["O", "1a", 0.8968, 0.2857, 0.5336], ["O", "1a", 0.8963, 0.3755, 0.9439]], "relaxed_in": "r²SCAN", "starting_structure": "a calculated one from the Materials Project"}, "ground_state": {"method": "r²SCAN", "program": "our DFT code", "energy_above_hull_meV_per_atom": 73, "magnetic_order": "none"}, "notes_on_the_results": {"notes": ["The remaining notes are on the crystal's structure and ground state.", "Learned potentials relaxed some other structures of this formula and put them higher, and DFT didn't calculate them, so one may still be lower.", "At its size, the gap in r²SCAN is typically 20 to 40% too narrow, by our tests, and can be under half the real one."]}, "run_times": {"this_property": ["Our DFT code, r²SCAN single point with Bader charges (15 atoms, 240 k-points): 19 s on 16 vCPUs (AMD EPYC)."]}}